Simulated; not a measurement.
{"formula": "CaAl2O4", "space_group": "P2_1/c", "property": "point defect", "of": {"defect": "Li on Ca's site", "site": ["Ca", "4e", 0.4653, 0.2413, 0.1461]}, "method": {"name": "DD-RSH-CAM supercell at one k-point, with the atoms held where r²SCAN left them after a search in PBEsol, and corrected for its size", "program": "VASP 6.6.1, with our DFT code for the band gap and the permittivities, and pydefect 0.10.1 for the correction", "known_error": "Four deep acceptors' levels were 0.4 to 1.2 eV deeper than measured."}, "notes": ["Charges from +1 to −1 were calculated, in a supercell of 112 atoms whose images lie 11.7 Å apart. There, at one mean-value k-point, away from Γ, VASP relaxed nine defect structures with PBEsol, and then, with r²SCAN, the best at each charge that the defect held. A relaxation stops, often at its first step in the second functional, once it is predicted to gain under 4 meV more in the first or 8 meV in the second, and that gain is counted. One that runs out of steps may have up to 50 meV left. The size correction (after Kumagai and Oba) uses a static permittivity of 7.9 to 11.0 by axis. Of two sites it is on the one that is lowest at a charge of −1, by 0.12 eV in PBEsol. Its other charges were started only there, and on another site its levels may differ.", "The remaining notes are on the crystal's structure and ground state.", "The measured crystal that matches it was made under high pressure, and may be only metastable at normal pressure.", "A real form can lie above another if it is made at high pressure or temperature. DFT can also misrank two forms, as r²SCAN puts rutile above anatase, and hcp Co above bcc.", "The gap in r²SCAN is typically 20 to 30% too narrow, by our tests."], "caution": "Some of these results are doubtful; see the notes after them.", "values": {"stable_charges": null, "transition_levels": null}, "structure": {"cell": {"a": 7.937, "b": 8.604, "c": 10.274, "beta": 94.99}, "sites": [["Ca", "4e", 0.0008, 0.2141, 0.128], ["Ca", "4e", 0.4653, 0.2413, 0.1461], ["Al", "4e", 0.1787, 0.5559, 0.1388], ["Al", "4e", 0.2255, 0.0591, 0.3682], ["Al", "4e", 0.2934, 0.6081, 0.6162], ["Al", "4e", 0.304, 0.0976, 0.8901], ["O", "4e", 0.0212, 0.5156, 0.8301], ["O", "4e", 0.151, 0.7424, 0.0726], ["O", "4e", 0.2147, 0.0654, 0.0393], ["O", "4e", 0.23, 0.2442, 0.2921], ["O", "4e", 0.2712, 0.0777, 0.5376], ["O", "4e", 0.2844, 0.5752, 0.2974], ["O", "4e", 0.3495, 0.5665, 0.7824], ["O", "4e", 0.4886, 0.6578, 0.5612]], "relaxed_in": "r²SCAN", "starting_structure": "a measured one from the Crystallography Open Database"}, "ground_state": {"method": "r²SCAN", "program": "our DFT code", "energy_above_hull_meV_per_atom": 10, "magnetic_order": "none"}, "notes_on_the_results": {"notes": ["VASP then ran DD-RSH-CAM on three of the defect's structures and on the perfect cell, with the atoms held. Those are the states that were stable in r²SCAN or might become so, and the hybrid hasn't tested any other charge. The valence-band top is the perfect cell's highest level, moved by r²SCAN's step from its k-point to the true top, and the gap of 8.5 eV is DD-RSH-CAM's by our DFT code. DD-RSH-CAM's share of exact exchange falls from 100% at short range to 36% at long range, which is the inverse of the crystal's electronic permittivity, and is half way between at 0.3 Å.", "Its levels in DD-RSH-CAM aren't settled, since not every run finished soundly.", "Counting from the valence-band top, the study from r²SCAN's energies, in HSE06's gap of 6.3 eV, has (0/−1) at 1.27 eV. That puts (0/−1) 4.99 eV below HSE06's conduction-band bottom.", "These further numbers aren't settled. By DD-RSH-CAM's own states, at +1 and −1, (+1/−1) lies 2.14 eV above the valence-band top.", "The remaining notes are on the crystal's structure and ground state.", "The crystal lies 10 meV per atom above another structure of this formula, one from the Materials Project in space group P2_1/m."]}, "run_times": {"this_property": ["Our DFT code, r²SCAN DFPT permittivity and Born charges with their ground state (56 atoms, 18 k-points, further k-points of its own for the field's response): 51 s on 16 vCPUs (AMD EPYC).", "Our DFT code, RPA@r²SCAN dielectric matrix at one q-point with its ground state (56 atoms, 1 k-point, 2,916 empty bands, 100 eV screening cutoff): 2.2 min on 16 vCPUs (AMD EPYC).", "Our DFT code, DD-RSH-CAM single point (56 atoms, 8 k-points): 3.6 min on 16 vCPUs (AMD EPYC).", "Our DFT code, DD-RSH-CAM's screened stand-in single point with band energies (56 atoms, 8 k-points, bands at 2 k-points): 4.9 min on 16 vCPUs (AMD EPYC).", "Our DFT code, r²SCAN single point (56 atoms, 18 k-points): 10 s on 16 vCPUs (AMD EPYC).", "Our DFT code, HSE06 single point with band energies (56 atoms, 8 k-points, bands at 2 k-points): 3.9 min on 16 vCPUs (AMD EPYC).", "Our DFT code, r²SCAN single point with band energies (56 atoms, 36 k-points, bands at 4 k-points): 15 s on 16 vCPUs (AMD EPYC).", "Our DFT code, r²SCAN DFPT Γ-point phonons, permittivity and Born charges with their ground state (56 atoms, 18 k-points, further k-points of its own for the field's response): 2.3 min on 16 vCPUs (AMD EPYC).", "pydefect, finite-size charge corrections, 10 runs: 2 to 4 s each on 4 vCPUs, summing to 27 s.", "Its runs, timed or not, include those on the perfect crystal, and the semilocal search for the defect's structures."]}}